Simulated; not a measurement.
{"formula": "ScPd8Sn2", "space_group": "Immm", "property": "optical response and colour of a metal", "method": {"name": "r²SCAN", "program": "dft", "known_error": "In our tests on 21 metals, its reflectance near 633 nm missed the measured one by 4 percentage points in the median, but by 19 to 28 in copper, TiN and AuAl₂, and in an earlier test by 38 in VN."}, "notes": ["The spectrum is that of independent particles, without local fields or spin–orbit coupling. The free electrons' damping isn't calculated, but taken as 0.1 eV. The transitions between bands are smeared by 0.1 eV, and their lifetimes, which would smooth peaks and dips, are left out.", "A reflectance is a flat surface's at normal incidence, and the colour is that of its mirror reflection in daylight. They and ε are means over polarisations. The film is free-standing and has that mean ε, and the sunlight is AM1.5G. The sphere is far smaller than the wavelength, and a value for a range is a mean over photon energy.", "The lowest plasmon is taken as the first energy at which ε₁ rises through zero with an ε₂ under 2, or under 5 if that zero is sharp."], "structure": {"cell": {"a": 4.058, "b": 7.387, "c": 12.298}, "sites": [["Sc", "2a", 0, 0, 0], ["Pd", "4h", 0, 0.2191, 0.5], ["Pd", "4j", 0.5, 0, 0.1513], ["Pd", "8l", 0, 0.2636, 0.1647], ["Sn", "4i", 0, 0, 0.3244]], "relaxed_in": "r²SCAN", "starting_structure": "a calculated one from the Alexandria database"}, "values": {"unscreened_plasma_energy_of_free_electrons_eV": 4.61, "least_unscreened_plasma_energy_over_polarisations_eV": 3.87, "polarisation_of_plasmon_and_onset": "along b", "lowest_plasmon_eV": null, "interband_onset_eV": null, "reflectance_percent": {"450 nm": 56, "550 nm": 54, "633 nm": 58, "650 nm": 59}, "permittivity_at_633_nm": {"ε1": -4.4, "ε2": 20}, "interband_ε2": {"0.5 eV": 48, "0.75 eV": 30, "1 eV": 25, "1.25 eV": 30, "1.5 eV": 29, "2 eV": 19, "3 eV": 12, "5 eV": 6.0}, "plasmonic_quality_−ε1/ε2_at_633_nm": 0.22, "colour_CIELAB": {"L*": 79, "a*": 3, "b*": 0, "C*": 3}, "sunlight_absorbed_by_an_opaque_piece_percent": 40, "daylight_through_a_10_nm_film_percent": 24, "width_of_hyperbolic_range_eV": 0.0, "absorption_of_a_small_sphere_in_water_um2_per_um3": {"400 to 700 nm": 16, "700 to 1350 nm": 5.1}, "mean_interband_ε2_from_800_to_2500_nm": 30}, "ground_state": {"method": "r²SCAN", "program": "dft", "energy_above_hull_meV_per_atom": 34, "magnetic_order": "none"}, "notes_on_the_results": {"notes": ["The free electrons' plasma energy is 4.61 eV (4.1 along a, 5.7 along b and 3.9 along c). The plasmon is given for light polarised along b, where the crystal conducts best. That polarisation's ε₁ first rises through zero at 1.29 eV, but with an ε₂ of 19 that is too damped to count as a plasmon. That polarisation has no plasmon up to 24 eV.", "Up to 8 eV, the mean ε₂ of the transitions between bands has a local peak of 32 at 1.4 eV. For light polarised along b, the ε₂ of the transitions between bands is already over 1 at 0.3 eV, the lowest energy that is looked at, so no onset is given.", "At 633 nm, depending on the polarisation, it reflects 59% along a, 59% along b and 56% along c, a contrast of 3 points.", "The absorption of a small sphere of it in water has no strong, clear peak between 0.5 and 5 eV, but rises to 82 μm² per μm³ by 5 eV. The sphere's plasmon needs ε₁ near −3.5 and a small ε₂.", "From 0.84 eV to 1.45 eV, ε₁ is negative for one polarisation and positive for another, and that is the widest of several such stretches. But to count as hyperbolic it has to be larger in size than ε₂ in both, and no such range is 0.05 eV wide. Within that stretch it comes nearest at 1.12 eV, where ε is 14 + 32i along a, −11 + 15i along b and −0.35 + 34i along c."]}, "run_times": {"this_property": ["r²SCAN single point with independent-particle optics (11 atoms, 324 k-points, 162-point k-mesh for the optics, 193 bands, k·p interpolation between the k-points): 3.0 min on 4 vCPUs (AMD EPYC)."]}}